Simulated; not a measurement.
{"formula": "PuI2Cl", "space_group": "Immm", "property": "relaxed structure and formation energy", "method": {"name": "r²SCAN+rVV10", "program": "dft", "known_error": "On compounds of Pa to Cm in our tests, with or without rVV10, it missed over 50 measured formation enthalpies by 0.07 to 0.08 eV per atom and 147 volumes by 2.2% on average."}, "notes": ["A learned potential took the relaxation's first steps, and DFT finished it. No distortion of lower symmetry was looked for, except any that an order of spins or orbitals brings, so the crystal may be unstable against one.", "The values with spin–orbit coupling rest on a further run, with no atom moved and the spins started along c. All the others leave it out. With Pa to Cm we haven't tested the coupling's effect on the formation energy against measurement, and it can differ much between functionals and between programs.", "The hull is built from a list of measured and predicted phases of these elements, in the same method. Most of those were relaxed by a learned potential and then loosely by DFT, which in a few left the potential's cell as it was.", "In our tests the cohesive energies of Th to Cm missed by up to 1 eV per atom.", "The density takes Pu's mass number as 244.", "The formation energy is relative to distorted δ-Pu (not its usual form, antiferromagnetic in r²SCAN+rVV10, unlike the real metal), solid I₂ and Cl₂ molecules.", "Our list of phases has no other structure of this formula, so none was compared.", "A partly filled 5f shell has several states in r²SCAN, and a calculation can end in one that is up to 0.1 eV per atom above the lowest, with another gap and another ranking of the magnetic orders.", "The moments on plutonium are the spins alone, without the orbital moment, which opposes the spin and is usually as large or larger. The real moments on plutonium, and their order, may be quite different, or they may vanish. With five 5f electrons plutonium's real moment is about 1 μB at most, and with six it is zero, so a larger spin here doesn't mean a larger real moment.", "Plutonium has no stable isotope, so this crystal is radioactive.", "With spin–orbit coupling a gap in r²SCAN+rVV10 is usually too narrow, so it needn't be nearer the real one than the gap without.", "r²SCAN+rVV10 can choose the wrong magnetic order, or give one to a crystal that really has none."], "caution": "Some of these results are doubtful; see the notes after them.", "structure": {"cell": {"a": 4.47, "b": 5.451, "c": 13.178}, "sites": [["Pu", "2a", 0, 0, 0], ["I", "4j", 0.5, 0, 0.1624], ["Cl", "2d", 0.5, 0, 0.5]], "relaxed_in": "r²SCAN+rVV10", "before_relaxation": {"source": "a calculated one from the Alexandria database", "space_group": "C2/m", "cell": {"a": 16.713, "b": 4.484, "c": 5.397, "beta": 90.99}, "sites": [["Pu", "2a", 0, 0, 0], ["I", "4i", 0.3718, 0, 0.9931], ["Cl", "2c", 0, 0, 0.5]]}}, "values": {"formation_energy_eV_per_atom": -1.725, "energy_above_hull_meV_per_atom": 56, "cohesive_energy_eV_per_atom": 3.71, "band_gap_eV": 0.79, "gap_is_direct": false, "least_direct_gap_eV": 0.89, "density_g_per_cm3": 5.52, "volume_Å3_per_atom": 40.14, "magnetic_order": "ferromagnetic", "kind_of_order_is_decided_in_this_method": false, "net_moment_μB_per_formula_unit": 5.0, "formation_energy_with_spin_orbit_eV_per_atom": -1.692, "band_gap_with_spin_orbit_eV": 0.67, "dimensions_of_bonding": 2, "is_polar": false, "nearest_neighbours_Å": {"Pu–Cl": 2.73, "Pu–I": 3.09}, "neighbours": {"Pu": "2 Cl at 2.73 Å (180° apart) and 4 I at 3.09 Å [PuCl₂I₄ octahedron]", "I": "2 Pu at 3.09 Å (92° apart)", "Cl": "2 Pu at 2.73 Å (180° apart)"}, "lowest_mixture_of_other_formulas": [{"formula": "PuI3", "space_group": "Cmcm", "share_of_atoms": 0.667, "formation_energy_eV_per_atom": -1.414, "structure_is_from": "the Materials Project"}, {"formula": "PuCl3", "space_group": "P6_3/m", "share_of_atoms": 0.333, "formation_energy_eV_per_atom": -2.514, "structure_is_from": "the Materials Project"}], "energy_above_that_mixture_meV_per_atom": 56}, "notes_on_the_results": {"notes": ["The crystal's relaxation moved far from the starting structure.", "The crystal's relaxation began in space group C2/m with 4 atoms in the primitive cell, and ended within 0.03 Å of the higher symmetry of space group Immm.", "Through its 4 I and 2 Cl, Pu shares edges with 2 Pu, and corners with 2 Pu (Pu–Cl–Pu 180°).", "The strongest bonds, judged by their lengths, form layers, and the shortest contact between those is I–I at 4.21 Å.", "The magnetic order is undecided, since the lowest states are too close to rank with confidence.", "The band gap is indirect, from Γ to the zone-boundary point k = (0.5, 0.5, 0). Both edges of the gap belong to the majority spin. The least direct gap within one spin lies at the zone-boundary point k = (0.5, 0.5, 0). r²SCAN puts the filled 5f levels of plutonium too high and the empty ones too low, so the real gap may be much wider than r²SCAN's, as it was by 1.5 to 2 eV in our tests of three dioxides. Here k is in the reciprocal axes of the conventional cell.", "Spin–orbit coupling changes the gap by at most a third, and on average narrows the direct gaps by under a third of the least one, so the bands are taken not to be inverted by it."]}, "run_times": {"relaxation_and_ground_state": ["The learned potential PET-OMat, first guess at the structure, which DFT may not use (4 atoms): 9 s on 4 vCPUs (AMD EPYC).", "r²SCAN+rVV10 single point, 14 runs (spin-polarised): from 45 s (4 atoms, 72 k-points, light settings) to 3.5 min (8 atoms, 49 k-points, light settings) on 4 vCPUs (Intel Xeon), summing to 20 min.", "r²SCAN+rVV10 single point, 3 runs (spin-polarised, light settings): from 28 s (8 atoms, 60 k-points) to 2.0 min (16 atoms, 48 k-points) on 16 vCPUs (Intel Xeon), summing to 3.0 min.", "r²SCAN+rVV10 relaxation, 7 runs (spin-polarised): from 43 s (8 atoms, 36 k-points, 3 steps) to 27 min (8 atoms, 36 k-points, 13 steps) on 16 vCPUs, summing to 38 min.", "r²SCAN+rVV10 relaxation, with its SCF unconverged (8 atoms, 36 k-points, spin-polarised): 3.1 min on 16 vCPUs (Intel Xeon).", "r²SCAN+rVV10 single point with band energies, 2 runs (4 atoms, 288 k-points, spin-polarised): 37 s (bands at 31 k-points) and 55 s (bands at 239 k-points) on 16 vCPUs (Intel Xeon).", "r²SCAN+rVV10 single point with band energies (4 atoms, 72 k-points, bands at 20 k-points, spin-polarised): 80 s on 4 vCPUs (Intel Xeon).", "r²SCAN+rVV10+SOC single point with band energies, 2 runs (4 atoms, 72 k-points): 79 s (bands at 20 k-points) and 2.3 min (with a search for the band edges over many further k-points) on 16 vCPUs (Intel Xeon).", "Together these used 14 vCPU-hours."]}}